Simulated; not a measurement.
{"formula": "Sr2Cu4SnGe3", "space_group": "P-4m2", "property": "band gap", "method": {"name": "HSE06, without phonons or spin–orbit coupling", "program": "dft", "known_error": "In our tests HSE06 closed several narrow gaps, of up to 0.3 eV, and an optical one of 0.75 eV. A zero can also be false where the real crystal has a lower symmetry."}, "structure": {"cell": {"a": 4.3, "c": 10.42}, "sites": [["Sr", "2g", 0, 0.5, 0.2366], ["Cu", "1a", 0, 0, 0], ["Cu", "1b", 0.5, 0.5, 0], ["Cu", "2g", 0, 0.5, 0.643], ["Sn", "1c", 0.5, 0.5, 0.5], ["Ge", "1d", 0, 0, 0.5], ["Ge", "2g", 0, 0.5, 0.8794]], "relaxed_in": "r²SCAN", "starting_structure": "a calculated one from the Alexandria database"}, "values": {"band_gap_eV": 0.0, "band_gap_with_spin_orbit_eV": null}, "ground_state": {"method": "r²SCAN", "program": "dft", "energy_above_hull_meV_per_atom": 46, "band_gap_eV": 0.0, "band_gap_with_spin_orbit_eV": 0.0, "magnetic_order": "none"}, "notes_on_the_results": {"notes": ["HSE06 with spin–orbit coupling wasn't run, since so plain a metal would have no gap with it either."]}, "run_times": {"this_property": ["HSE06 single point with band energies (10 atoms, 147 k-points, bands at 10 k-points): 57 s on 16 vCPUs (AMD EPYC)."]}}